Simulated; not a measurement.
{"material": "R-3m SrSn₂As₂(0001) on Pnma PtSi(101)", "family": "joints between two conductors", "design": {"substrate": "PtSi", "film": "SrSn2As2", "fit": 1}, "method": "One abrupt interface between two stoichiometric slabs in vacuum, at 0 K, with the film strained to the substrate. Indices are on the axes of each space group's standard setting. Each crystal was relaxed beforehand in r²SCAN+rVV10 in VASP. The learned potential PET-MAD ranked its faces and endings, and with D3 chose the arrangement, and but for magnetic metals and some other magnets set the film's thinning and inner displacements and each slab's far face, which DFT holds as they are. r²SCAN+rVV10 in our DFT code (PAW, 480 eV, dipole correction) relaxed up to 6 Å on each side of the interface, and the same atoms of each slab alone, for up to three pairs of endings. The values are those of the pair with the highest work of separation less the cost of its two cuts, which is the potential's less what the bare slabs gain in DFT.", "check_against_measurements": {"summary": "The works were compared with published values for 30 pairs. The 6 pairs of solid elements, whose values rest on estimated surface energies, were 0.27 J/m² off (root mean square), but the 24 of a metal on a carbide, nitride or boride, mostly measured as liquid drops and then raised by 28% (the median by which the solid metals' calculated surface energies exceed their liquids' measured surface tensions), were 1.3 J/m² too high on average, and their differences hardly beat predicting none (1.15 against 1.26 J/m²). The work functions of 41 faces, nearly all of elements, were 0.31 eV off, and 0.11 eV too low on average. Works between other compounds, and the distance, are unchecked. About a fifth of the library was added after this comparison: most of its magnets, ordered alloys and semimetals, every crystal of over 24 atoms, and those with Pr, Nd or a noble gas.", "properties": {"work of separation": {"bar": "missed, with an error in a change of 1.18 J/m², against a bar of 0.45 and 1.44 for predicting no change", "least_change_taken_as_resolved": "1.45 J/m²"}, "contact potential": {"bar": "missed, with an error in a change of 0.41 eV, against a bar of 0.30 and 0.82 for predicting no change", "least_change_taken_as_resolved": "0.45 eV"}}}, "warnings": ["Nothing tests how far the two crystals would react in time, or whether this interface could be grown. Other faces, endings or oxygen contents can give very different values."], "caution": "Some of these results are doubtful; see the notes after them.", "substrate": {"formula": "PtSi", "space_group": "Pnma", "lattice_lengths_A": [5.611, 3.606, 5.932], "face": "(101)", "cells_in_the_ending": 1, "outer_planes_before_relaxing": "Pt₂Si, Si at 0.9 Å, Si at 1.7 Å, Pt₂Si at 2.5 Å", "on_the_relaxed_bare_face": "each element's outermost atom lies at a depth of 0.0 Å for Si and 0.1 Å for Pt", "bare_work_function_eV": 5.13}, "film": {"formula": "SrSn2As2", "space_group": "R-3m", "lattice_lengths_A": [4.23, 4.23, 26.685], "face": "(0001)", "cells_in_the_ending": 1, "outer_planes_before_relaxing": "Sn, As at 1.4 Å", "on_the_relaxed_bare_face": "each element's outermost atom lies at a depth of 0.0 Å for Sn, 1.4 Å for As and 3.4 Å for Sr", "note": "The lattice lengths are the unstrained crystal's, and the bare levels the strained film's.", "bare_work_function_eV": 3.72}, "fit": "4 cells of SrSn₂As₂(0001) on 2 of PtSi(101), with [10-10] along [010], in 58.9 Å² and 88 atoms; the film is strained by −1.6% and −3.5% in the plane and +2.9% along its normal", "values": {"work_of_separation_J_per_m2": 1.39, "shortest_distance_across_A": 2.64, "contact_potential_eV": -1.41}, "standard_errors": {"contact_potential_eV": 0.18}, "definitions": {"work_of_separation_J_per_m2": "The energy to part the interface into two relaxed slabs, with the film still strained.", "shortest_distance_across_A": "The shortest distance between an atom of the substrate and one of the film.", "contact_potential_eV": "The film's work function less the substrate's, on the bare faces that join.", "standard_errors": "Rough allowances for tied endings, a field in a slab, charge in r²SCAN's bands or a semimetal's gap on the k-mesh. They aren't statistical, and leave out the method's own error."}, "search": ["the learned potential PET-MAD, with D3's dispersion, relaxed 32 placings, and has a work of separation of 1.40 J/m² for this one", "PtSi ends, before relaxing and in one cell of its face, in Pt₂Si, Si at 0.9 Å, Si at 1.7 Å, Pt₂Si at 2.5 Å", "SrSn₂As₂ ends, before relaxing and in one cell of its face, in Sn, As at 1.4 Å"], "other_endings": [], "bonding": "shortest distance across 2.64 Å (Sn–Pt, the film's atom first); contacts within 1.17 times their covalent radii and 0.7 Å of both atoms' shortest: Sn–Pt 10.2 per nm² at 2.64–2.77 Å", "structure": {"cell_A": [[7.212, 0.0, 0.0], [0.0, 8.165, 0.0], [0.0, 0.0, 43.2]], "symbols": "Pt Pt Si Si Si Si Pt Pt Pt Pt Si Si Si Si Pt Pt Pt Pt Si Si Si Si Pt Pt Pt Pt Si Si Si Si Pt Pt Pt Pt Si Si Si Si Pt Pt Pt Pt Si Si Si Si Pt Pt Sn As Sr As Sn Sn As Sr As Sn Sn As Sr As Sn Sn As Sr As Sn Sn As Sr As Sn Sn As Sr As Sn Sn As Sr As Sn Sn As Sr As Sn", "substrate_atoms": 48, "positions_from_the_learned_potential_A": [[2.7, 4.35, 7.3], [0.9, 0.2, 7.34], [0.9, 5.94, 7.2], [0.9, 2.58, 7.87], [2.7, 0.48, 8.77], [2.71, 5.23, 9.44], [2.7, 2.79, 9.7], [0.91, 6.8, 9.73], [2.71, 0.4, 11.22], [0.9, 4.45, 11.28], [0.9, 2.04, 11.4], [0.9, 6.82, 12.1], [2.7, 4.74, 12.87], [2.7, 1.36, 13.56], [2.71, 7.12, 13.72], [0.89, 3.02, 13.73], [2.68, 4.72, 15.26], [0.91, 0.69, 15.28], [0.9, 6.4, 15.5], [0.88, 2.98, 16.2], [2.75, 0.94, 17.13], [2.72, 5.75, 17.56], [2.72, 3.32, 17.75], [0.96, 7.41, 17.68], [6.3, 4.35, 7.3], [4.51, 0.2, 7.34], [4.51, 5.94, 7.2], [4.51, 2.58, 7.87], [6.31, 0.48, 8.77], [6.32, 5.23, 9.44], [6.3, 2.79, 9.7], [4.52, 6.8, 9.73], [6.32, 0.4, 11.22], [4.5, 4.45, 11.28], [4.51, 2.04, 11.4], [4.51, 6.82, 12.1], [6.31, 4.74, 12.87], [6.31, 1.37, 13.56], [6.31, 7.12, 13.72], [4.5, 3.01, 13.74], [6.31, 4.72, 15.26], [4.52, 0.66, 15.33], [4.51, 6.36, 15.46], [4.5, 3.01, 16.17], [6.32, 0.94, 17.13], [6.39, 5.75, 17.56], [6.28, 3.34, 17.77], [4.56, 7.32, 17.68], [1.05, 0.49, 36.0], [5.87, 0.49, 34.57], [7.08, 2.53, 32.6], [1.08, 0.49, 30.57], [2.28, 2.53, 29.17], [7.1, 2.53, 26.85], [1.1, 0.49, 25.45], [5.91, 0.43, 23.46], [7.11, 2.33, 21.42], [1.09, 0.31, 20.11], [1.05, 4.57, 36.0], [5.87, 4.57, 34.57], [7.08, 6.61, 32.6], [1.08, 4.57, 30.57], [2.28, 6.61, 29.17], [7.1, 6.61, 26.85], [1.1, 4.57, 25.45], [5.92, 4.5, 23.46], [7.17, 6.37, 21.34], [0.91, 4.18, 19.73], [4.66, 2.53, 36.0], [2.26, 2.53, 34.57], [3.47, 4.57, 32.6], [4.69, 2.53, 30.57], [5.89, 4.57, 29.17], [3.5, 4.57, 26.85], [4.7, 2.53, 25.45], [2.3, 2.6, 23.47], [3.51, 4.73, 21.43], [4.51, 2.84, 19.79], [4.66, 6.61, 36.0], [2.26, 6.62, 34.57], [3.47, 0.49, 32.6], [4.69, 6.61, 30.57], [5.89, 0.49, 29.17], [3.5, 0.49, 26.85], [4.7, 6.61, 25.45], [2.31, 6.67, 23.46], [3.5, 0.71, 21.34], [4.74, 6.79, 20.23]], "relaxed_positions_A": [[2.7, 4.35, 7.3], [0.9, 0.2, 7.34], [0.9, 5.94, 7.2], [0.9, 2.58, 7.87], [2.7, 0.48, 8.77], [2.71, 5.23, 9.44], [2.7, 2.79, 9.7], [0.91, 6.8, 9.73], [2.71, 0.4, 11.22], [0.9, 4.45, 11.28], [0.9, 2.04, 11.4], [0.9, 6.82, 12.1], [2.7, 4.74, 12.87], [2.7, 1.38, 13.57], [2.71, 7.15, 13.72], [0.89, 3.03, 13.75], [2.67, 4.74, 15.26], [0.89, 0.68, 15.31], [0.9, 6.4, 15.48], [0.87, 2.98, 16.19], [2.73, 0.96, 17.12], [2.73, 5.78, 17.58], [2.69, 3.35, 17.74], [0.97, 7.4, 17.68], [6.3, 4.35, 7.3], [4.51, 0.2, 7.34], [4.51, 5.94, 7.2], [4.51, 2.58, 7.87], [6.31, 0.48, 8.77], [6.32, 5.23, 9.44], [6.3, 2.79, 9.7], [4.52, 6.8, 9.73], [6.32, 0.4, 11.22], [4.5, 4.45, 11.28], [4.51, 2.04, 11.4], [4.51, 6.82, 12.1], [6.31, 4.74, 12.87], [6.31, 1.38, 13.57], [6.3, 7.15, 13.72], [4.5, 3.03, 13.74], [6.3, 4.74, 15.26], [4.51, 0.66, 15.33], [4.5, 6.38, 15.47], [4.49, 3.02, 16.15], [6.3, 0.96, 17.15], [6.37, 5.79, 17.56], [6.27, 3.37, 17.74], [4.56, 7.34, 17.7], [1.14, 0.48, 36.0], [5.96, 0.48, 34.57], [7.17, 2.52, 32.6], [1.17, 0.47, 30.58], [2.37, 2.52, 29.18], [7.19, 2.52, 26.85], [1.19, 0.47, 25.46], [6.01, 0.41, 23.43], [7.22, 2.34, 21.47], [1.13, 0.32, 20.12], [1.14, 4.56, 36.0], [5.96, 4.56, 34.57], [7.17, 6.6, 32.6], [1.17, 4.56, 30.58], [2.37, 6.6, 29.18], [7.19, 6.6, 26.85], [1.19, 4.56, 25.46], [6.01, 4.48, 23.47], [7.25, 6.35, 21.34], [0.87, 4.14, 19.68], [4.75, 2.52, 36.0], [2.35, 2.52, 34.57], [3.57, 4.56, 32.6], [4.78, 2.52, 30.58], [5.98, 4.56, 29.18], [3.59, 4.56, 26.85], [4.79, 2.52, 25.46], [2.4, 2.6, 23.49], [3.63, 4.69, 21.46], [4.48, 2.82, 19.72], [4.75, 6.6, 36.0], [2.35, 6.6, 34.57], [3.57, 0.48, 32.6], [4.78, 6.6, 30.58], [5.98, 0.47, 29.18], [3.59, 0.47, 26.85], [4.79, 6.6, 25.46], [2.4, 6.66, 23.43], [3.56, 0.72, 21.34], [4.78, 6.77, 20.27]], "largest_force_eV_per_A": 0.047}, "notes_on_the_results": {"warnings": ["SrSn₂As₂ has few states at its Fermi level, which its faces, strain or doping can therefore move, and it's calculated without spin–orbit coupling. On this k-mesh its slab shows a gap of 0.37 eV, within which that level is unsure, and the standard errors allow half of it."]}, "run_times": ["structure search with the learned potential PET-MAD and D3 (88 atoms): 151 s on 16 vCPUs (AMD EPYC).", "r²SCAN+rVV10 relaxation of a slab in our DFT code, 3 runs (40 to 88 atoms): 64 to 101 s each on 16 vCPUs (AMD EPYC, Intel Xeon).", "r²SCAN+rVV10 single point of a slab in our DFT code (88 atoms): 342 s on 60 vCPUs (Intel Xeon).", "r²SCAN+rVV10 single point of a slab in our DFT code, 2 runs (40 to 48 atoms): 117 to 219 s each on 16 vCPUs (Intel Xeon)."]}